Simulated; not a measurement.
{"formula": "Sr5Al9", "space_group": "R-3m", "property": "phonon-limited electrical resistivity", "method": {"name": "Harmonic phonons and their coupling to the electrons by linear response in r²SCAN, without spin–orbit coupling, and then the Boltzmann equation, whose result our own script scales to the converged plasma energy", "program": "dft", "known_error": "In our tests it gave 0.35 to 1.6 times the measured resistivities of 37 compounds, and typically 0.85 times."}, "notes": ["The mesh of phonons stands for a supercell 12 Å wide. The electrons' smearing of 0.4 eV, with which the phonons were calculated, can hide a weak charge-density wave. For the sums over the Fermi surface, the phonons and their coupling were interpolated onto a much denser mesh.", "The resistivity that is given without an axis is the inverse of the conductivity's mean over directions, the mean free path is a mean too, and the plasma energy a root mean square.", "In our tests on 20 superconductors, λ in r²SCAN was typically 1.5 times the value inferred from experiment."], "caution": "Some of these results are doubtful; see the notes after them.", "structure": {"cell": {"a": 5.861, "c": 35.612}, "sites": [["Sr", "3a", 0, 0, 0], ["Sr", "6c", 0, 0, 0.1832], ["Sr", "6c", 0, 0, 0.283], ["Al", "3b", 0, 0, 0.5], ["Al", "6c", 0, 0, 0.3764], ["Al", "18h", 0.1632, 0.8368, 0.1011]], "relaxed_in": "r²SCAN", "starting_structure": "a measured one from the Crystallography Open Database"}, "values": {"resistivity_300K_microohm_cm": 41, "resistivity_by_axis_300K_microohm_cm": {"a": 30, "c": 180}, "resistivity_rise_300K_percent_per_K": 0.38, "resistivity_77K_microohm_cm": 5.3, "resistivity_of_8nm_wire_along_best_of_three_axes_300K_microohm_cm": 47, "current_weighted_mean_free_path_300K_nm": 6.4, "drude_lifetime_300K_fs": 12, "electronic_thermal_conductivity_by_wiedemann_franz_300K_W_per_m_K": 18, "plasma_energy_eV": 3.2, "plasma_energy_by_axis_eV": {"a": 3.8, "c": 1.4}, "root_mean_square_fermi_speed_1e6_m_per_s": 0.5, "states_of_both_spins_at_fermi_level_per_eV_per_atom": 0.38, "electron_phonon_coupling_lambda": 0.34, "transport_electron_phonon_coupling": 0.36, "phonon_energy_below_which_half_of_the_transport_coupling_lies_meV": 22, "phonon_energy_below_which_half_of_the_resistivity_at_77K_lies_meV": 18}, "ground_state": {"method": "r²SCAN", "program": "dft", "energy_above_hull_meV_per_atom": 0, "magnetic_order": "none"}, "notes_on_the_results": {"notes": ["The density of states is averaged over much less than 0.1 eV, and a mean over that range differs from it.", "In μΩ cm, the resistivity is 1207 times the transport coupling, λ_tr, over the square of the plasma energy in eV, times 0.94 for how fully 300 K excites the phonons, and times 1.02 for the rest: the current favours the states that scatter least, and the bands change within kT of the Fermi level. The rise with temperature and the value at 77 K are by Ziman's formula, which at 77 K lay 10 to 80% above the full Boltzmann equation in our tests.", "The wire is a square one along a, the best of three directions at right angles, whose walls scatter every electron diffusely. Wires in other directions may differ: in our two tests on cubic metals, they gave up to 7% more in NiAl, and about twice as much in ReO₃.", "The mean free path isn't scaled to the converged plasma energy, and its convergence with the mesh for the Fermi surface wasn't checked. With an eighth of the points on the mesh for the Fermi surface, the resistivity comes out 11% lower, and changes by up to 12% along single directions, and the wire's differs by 25%. That is usually mostly the coarser mesh's own error, and no error bar. The full mesh's density of states is within 3% of the converged one. The phonons' own mesh wasn't refined. At q = (0, 0, 1.5) and q = (0.5, 0, 0.5) in the reciprocal axes of the cell that is given, where a distortion would double the primitive cell, the phonons are merely interpolated, so an instability there could be missed."]}, "run_times": {"this_property": ["r²SCAN single point (14 atoms, 32 k-points): 9 s on 4 vCPUs (AMD EPYC).", "r²SCAN single point (14 atoms, 338 k-points): 12 s on 16 vCPUs (AMD EPYC).", "r²SCAN relaxation (14 atoms, 128 k-points, 2 steps): 7 s on 16 vCPUs (AMD EPYC).", "r²SCAN DFPT electron–phonon coupling with its ground state, Boltzmann resistivity and Eliashberg equations (14 atoms, 108 k-points, 4-point q-mesh, 2,048-point fine k- and q-mesh): 30 min on 60 vCPUs (AMD EPYC).", "Together these used 30 vCPU-hours."]}}